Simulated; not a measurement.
{"material": "amorphous Nb₂Zr₂O₉ on GaN", "family": "amorphous insulators on GaN and silicon carbide", "design": {"channel": "GaN", "host": "Zr", "guest": "Nb", "share": 0.5, "nitrogen": 0}, "what": "band alignment of amorphous Nb₂Zr₂O₉ on GaN(0001)", "method": "The line-up is the mean of 10 stacks in r²SCAN, and the insulator's edges are the median of 6 vibrating cells in dielectric-dependent PBE0. All were quenched with the learned potential PET-MAD. The channel's edges are HSE06's, with spin–orbit coupling. The code is our DFT code, but for the channel's lattice and spin–orbit shift and the permittivity, which are VASP's. The interfaces are abrupt, with no interlayer. A stack has a gap if r²SCAN gives it over 0.3 eV at its one k-point. The others are averaged in, and the barriers are unsound if they are the majority. VASP is version 6.6.1, in our patched build r9 for the channel, and our patched build r10 for the permittivity. Stacks and cells of the glass are tested by their structures, with limits of our own, and those that fail are left out of the means. A stack fails if no chain of bonds leads through its insulator, if it holds a molecule of N₂, or if it partly crystallised. A cell of the glass fails for either of the last two reasons, and also counts as partly crystallised if neighbouring cations' bond-order vectors q₆ overlap by over 0.5 on average. One with a bond between two anions is also run in r²SCAN on 2×2×2 k-points, and fails unless it has a gap of at least 0.5 eV there. Any that fail several tests are counted under only one. The method's own check against measurements was made without these tests. In 1 of the 6 cells of the glass that count, the relaxation stopped with a force of over 0.1 eV/Å left. The largest is 0.12 eV/Å. In 6 of the 6 cells of the glass that count, the conduction edge passes over a different number of empty levels in the snapshot than at rest, so its shift with the vibrations is partly a change of level. PET-MAD gives forces in two ways, as the gradient of its energy and by a quicker direct prediction, which needn't agree with it. The glass alone was quenched with the gradient. The stacks, and the glasses in the method's own check against measurements, were quenched with the direct forces. On average, the middles of the stacks' films are 83% as dense as the glass. The optical permittivity is from r²SCAN in VASP.", "check_against_measurements": {"summary": "Barriers for holes were compared with 18 photoemission values from three groups, mostly of simple oxides on GaN. A change of insulator within one group's values was 0.63 eV off, against 1.03 eV for predicting no change, but among the metal oxides alone it was hardly better than predicting no change. Barriers for electrons failed the same check (1.6 eV off, no better than no change), and oxynitrides, the interface's own dipole and the other properties are unchecked.", "properties": {"barrier for holes": {"bar": "missed, with an error in a change of 0.63 eV, where 0.5 was allowed and predicting no change gives 1.03", "least_change_taken_as_resolved": "0.65 eV"}}, "failed": {"barrier for electrons": "an error in a change of 1.63 eV, against a bar of 0.50 and 1.60 for predicting no change"}}, "known_limit": "Against 12 measured cases on GaN and SiC, ten of this method's conduction edges were within about 0.8 eV, as often high as low. MgO's was about 3 eV too low, and that of an oxide of Al and Ti 1.5 eV too high. So a change in the barrier for electrons between insulators was no better than predicting none.", "caveats": ["By our own rule, a cell is partly crystallised if its cations' strongest Bragg peak is over half a perfect crystal's. Glassy ones have 0.15 to 0.4 of it, and some lie between.", "The hybrid's gaps of these glasses can miss those of real films by about 2 eV either way. Silica's is 9.9 eV against a measured 8.9 (Afanas'ev and Stesmans, 2000), and MgO's barriers on GaN are 2.3 eV for holes and 0.1 for electrons, against a measured 1.2 and 2.8 (Supardan and colleagues, 2019)."], "against_photoemission": "This very pair wasn't compared. In the check's ZrO₂ on GaN, the insulator's conduction edge over the channel's valence edge is 0.32 eV below one group's measured value, and the barrier for holes is 0.75 eV above one group's measured value. This design may miss by another amount.", "percent_of_stacks_with_a_gap": 100.0, "channel_gap_ev": 3.154, "values": {"electron_barrier_ev": 0.936, "hole_barrier_ev": 1.087, "insulator_gap_ev": 5.177, "density_g_cm3": 4.504, "optical_permittivity": 4.308}, "standard_errors_of_sampling": {"electron_barrier_ev": 0.114, "hole_barrier_ev": 0.128, "insulator_gap_ev": 0.083, "density_g_cm3": 0.04, "optical_permittivity": 0.041}, "tests_of_the_structures": {"stacks": {"calculated": 10, "passed": 10}, "cells_of_the_glass": {"calculated": 6, "passed": 6}}, "definitions": "The barrier for holes is the channel's valence edge less the insulator's, and that for electrons is the insulator's conduction edge less the channel's. By our own rule, the glass's valence edge passes over one filled level for every 20 anions, which in oxides usually puts it 0.2 to 0.7 eV under the highest, and with nitrogen can put it further. Its conduction edge passes over up to as many empty levels that are spread over fewer than ten atoms.", "run_times": ["r²SCAN and HSE06 on the channel's crystal in our DFT code (4 atoms): 11 s on 16 vCPUs (Intel Xeon).", "melt and quench of the insulator on the channel with PET-MAD, 10 runs (281 atoms): 686 to 1,755 s each on 16 vCPUs (AMD EPYC, Intel Xeon).", "r²SCAN relaxation of the stack in our DFT code, 10 runs (371 atoms): 655 to 1,370 s each on 16 vCPUs (Intel Xeon).", "melt, quench and vibrations of the glass with PET-MAD, on its energy's gradient, 6 runs (104 atoms): 2,337 to 2,603 s each on 4 vCPUs (Intel Xeon).", "r²SCAN relaxation of the glass in our DFT code, 6 runs (104 atoms): 203 to 690 s each on 16 vCPUs (AMD EPYC, Intel Xeon).", "levels of the glass in our DFT code, once with HSE06 and twice with dielectric-dependent PBE0, 6 runs (104 atoms): 228 to 450 s each on 16 vCPUs (AMD EPYC, Intel Xeon)."]}